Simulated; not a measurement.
{"material": "Ti(0001) on YVO₄(100) (zircon structure)", "family": "metal films on ceramics with which they would react", "design": {"metal": "Ti(0001)", "substrate": "YVO4(100)"}, "interface": "Ti(0001) on YVO₄(100) (zircon structure)", "metal_structure": "hcp", "model": "A clean film on a clean face, at 0 K. It is strained to a common cell with at least six of its atoms to a layer, and never to a smaller one or a multiple of that, even where the two lattices match, so it usually meets the face at many different sites. The work of adhesion is the work to part them, or twice the metal's surface energy if that is less. The contact angle follows from it by the Young–Dupré equation.", "method": "r²SCAN+rVV10 with PAW at 450 eV, in the DFT code. The learned potential PET-MAD searched for the face's reconstruction and the film's placing, and DFT relaxed the lowest that it found, with the ceramic's lower half held and the film's outer layers rigid. There is no dipole correction. Each material's crystal and surface energy, and an insulator's band edges, were calculated once beforehand, and aren't among this design's timed runs.", "check_against_measurements": {"summary": "This method failed its check. On 45 pairs that would react, changes in the work of adhesion were 1.3 J/m² from those of liquid drops, mostly read at second hand, where 0.45 was allowed and predicting none gives 0.94. Under half of the large changes had the right sign. The drops' works were divided by 0.78, for temperature. A real drop lies on the products of its reaction, while this film lies on the unreacted crystal. The angle was not scored, and the height and any barrier are unchecked.", "properties": {}}, "warnings": ["To fit the cell, the film is strained by over 7% in one direction, far more than a thick film would hold. The work to part is that strained film's, while the metal's surface energy, which sets the contact angle and caps the work of adhesion, is the unstrained one.", "A barrier below about 1 eV may be no barrier at all, since r²SCAN's Fermi level stops near its own conduction edge, which lies up to 0.8 eV below HSE06's.", "There is no Hubbard U, and no spin unless the metal is a magnet, so electrons that pass to the oxide's cations are poorly described."], "work_of_adhesion_J_per_m2": 2.65, "work_to_part_J_per_m2": 2.65, "work_to_part_before_sides_relax_J_per_m2": 7.04, "work_to_part_by_PET_MAD_J_per_m2": 2.56, "given_back_as_sides_relax_J_per_m2": {"film": 0.41, "ceramic": 3.98}, "contact_angle_degrees": 84, "metal_surface_energy_J_per_m2": 2.4, "ceramic_surface_energy_mean_of_both_faces_J_per_m2": 0.79, "first_layer_above_highest_ceramic_atom_angstrom": 0.97, "first_layer_to_nearest_ceramic_atom": {"Ti–O": {"least_angstrom": 1.93, "mean_angstrom": 2.0, "film_atoms": 12, "film_atoms_near_the_least": 12, "near_means_within_angstrom": 0.35}, "Ti–Y": {"least_angstrom": 3.15, "mean_angstrom": 3.39, "film_atoms": 12, "film_atoms_near_the_least": 9, "near_means_within_angstrom": 0.35}, "Ti–V": {"least_angstrom": 2.64, "mean_angstrom": 3.04, "film_atoms": 12, "film_atoms_near_the_least": 8, "near_means_within_angstrom": 0.35}}, "in_the_top_angstrom_of_a_cell_of_the_bare_face": "2 O", "area_angstrom2": 89.1, "film_principal_strains": [0.071, -0.0661], "angle_as_laid_between_film_shortest_in_plane_bond_and_face_shortest_repeat_degrees": 0.0, "k_mesh": [4, 2, 1], "electron_barrier_with_HSE06_edges_eV": 0.17, "ceramic_HSE06_gap_on_its_mesh_eV": 4.5, "barrier_range_over_the_middle_atoms_eV": 0.72, "barrier_definition": "The bulk's HSE06 conduction edge, lined up on the electrostatic potential at the slab's middle atoms, less the slab's r²SCAN+rVV10 Fermi level. The range is the span of those atoms' line-ups. That span is between single sites of a thin, relaxed slab, and isn't the mean's error. In 173 test designs the innermost atoms alone moved the mean by at most about 0.25 eV.", "bulk_HSE06_and_r2SCAN_edges_seconds_on_16_CPUs": 278, "crystals": ["YVO₄ is indexed in I41/amd, with a = 7.105 Å, c = 6.272 Å, as DFT relaxed it. It started from the Crystallography Open Database's entry 9009764, which PET-MAD relaxed first."], "structure_relaxed_by_PET_MAD": {"cell_angstrom": [[6.272, 0.0, 0.0], [0.0, 14.209, 0.0], [0.0, 0.0, 29.041]], "elements": ["O", "O", "O", "O", "Y", "Y", "Y", "Y", "V", "V", "O", "O", "V", "V", "O", "O", "O", "O", "O", "O", "O", "O", "O", "O", "O", "O", "O", "O", "Y", "Y", "Y", "Y", "V", "V", "V", "V", "O", "O", "O", "O", "O", "O", "O", "O", "O", "O", "O", "O", "O", "O", "O", "O", "Y", "Y", "Y", "Y", "V", "V", "V", "V", "O", "O", "O", "O", "O", "O", "O", "O", "O", "O", "O", "O", "Ti", "Ti", "Ti", "Ti", "Ti", "Ti", "Ti", "Ti", "Ti", "Ti", "Ti", "Ti", "Ti", "Ti", "Ti", "Ti", "Ti", "Ti", "Ti", "Ti", "Ti", "Ti", "Ti", "Ti", "Ti", "Ti", "Ti", "Ti", "Ti", "Ti", "Ti", "Ti", "Ti", "Ti", "Ti", "Ti", "Ti", "Ti", "Ti", "Ti", "Ti", "Ti", "Ti", "Ti", "Ti", "Ti", "Ti", "Ti"], "positions_angstrom": [[4.305, 0.005, 5.5], [4.305, 7.109, 5.5], [3.535, 3.553, 5.5], [3.535, 10.658, 5.5], [1.607, 3.552, 6.821], [1.607, 10.657, 6.821], [6.233, 0.001, 6.82], [6.233, 7.105, 6.82], [3.151, 0.001, 6.69], [3.151, 7.105, 6.69], [2.008, 5.805, 6.63], [2.008, 12.909, 6.63], [4.69, 3.554, 6.689], [4.69, 10.659, 6.689], [2.007, 1.301, 6.636], [2.007, 8.405, 6.636], [5.834, 2.254, 6.631], [5.834, 9.358, 6.631], [5.833, 4.854, 6.63], [5.833, 11.959, 6.63], [4.208, 14.206, 8.069], [4.208, 7.101, 8.069], [3.634, 3.553, 8.068], [3.634, 10.658, 8.068], [0.472, 14.209, 9.008], [0.472, 7.104, 9.008], [1.096, 3.552, 9.008], [1.096, 10.657, 9.008], [4.704, 0.0, 10.316], [4.704, 7.105, 10.316], [3.136, 3.552, 10.316], [3.136, 10.657, 10.316], [0.0, 3.552, 10.316], [0.0, 10.657, 10.316], [1.568, 0.0, 10.316], [1.568, 7.105, 10.316], [5.182, 4.863, 10.316], [5.182, 11.968, 10.316], [2.658, 5.794, 10.316], [2.658, 12.898, 10.316], [5.182, 2.241, 10.316], [5.182, 9.346, 10.316], [2.658, 1.311, 10.316], [2.658, 8.416, 10.316], [1.073, 3.52, 11.652], [1.161, 10.719, 11.586], [0.447, -0.056, 11.669], [0.453, 7.171, 11.616], [3.707, 3.508, 12.511], [3.751, 10.518, 12.779], [3.907, 14.424, 13.158], [4.381, 7.033, 12.816], [1.826, 3.427, 13.733], [1.788, 11.111, 13.618], [6.011, 14.151, 13.806], [6.426, 6.943, 13.824], [3.086, 14.347, 14.713], [3.263, 6.455, 14.031], [4.924, 3.688, 13.719], [5.099, 10.221, 13.936], [1.762, 1.463, 15.193], [2.14, 7.677, 14.973], [6.093, 2.23, 13.828], [6.606, 9.256, 14.006], [1.896, 5.621, 13.353], [1.65, 13.076, 14.972], [6.304, 4.464, 15.07], [5.929, 11.822, 14.113], [4.173, -1.234, 15.499], [4.604, 6.86, 15.563], [4.044, 3.073, 15.231], [2.635, 10.359, 15.475], [4.352, 4.871, 16.019], [7.404, 4.753, 16.691], [5.774, 7.143, 17.091], [4.182, 9.671, 16.484], [9.017, 7.06, 16.698], [7.379, 9.258, 16.121], [5.682, 11.861, 16.201], [4.576, 14.363, 16.866], [8.972, 12.055, 16.566], [7.354, 14.303, 16.686], [6.013, 16.587, 15.922], [9.181, 16.545, 16.633], [5.656, 4.539, 18.691], [9.116, 4.351, 18.793], [7.516, 6.64, 19.023], [5.874, 9.239, 18.82], [4.154, 6.841, 19.105], [8.791, 9.088, 18.738], [7.49, 11.479, 18.81], [5.999, 13.751, 19.036], [4.214, 11.503, 18.808], [8.971, 13.966, 18.862], [7.282, 16.365, 18.709], [4.462, 16.235, 18.935], [4.32, 4.979, 21.228], [7.456, 4.979, 21.228], [5.888, 7.347, 21.228], [4.32, 9.715, 21.228], [9.024, 7.347, 21.228], [7.456, 9.715, 21.228], [5.888, 12.084, 21.228], [4.32, 14.452, 21.228], [9.024, 12.084, 21.228], [7.456, 14.452, 21.228], [5.888, 16.82, 21.228], [9.024, 16.82, 21.228], [5.888, 4.189, 23.541], [9.024, 4.189, 23.541], [7.456, 6.558, 23.541], [5.888, 8.926, 23.541], [4.32, 6.558, 23.541], [9.024, 8.926, 23.541], [7.456, 11.294, 23.541], [5.888, 13.662, 23.541], [4.32, 11.294, 23.541], [9.024, 13.662, 23.541], [7.456, 16.03, 23.541], [4.32, 16.03, 23.541]]}, "structure_relaxed_by_DFT": {"cell_angstrom": [[6.272, 0.0, 0.0], [0.0, 14.209, 0.0], [0.0, 0.0, 29.041]], "elements": ["O", "O", "O", "O", "Y", "Y", "Y", "Y", "V", "V", "O", "O", "V", "V", "O", "O", "O", "O", "O", "O", "O", "O", "O", "O", "O", "O", "O", "O", "Y", "Y", "Y", "Y", "V", "V", "V", "V", "O", "O", "O", "O", "O", "O", "O", "O", "O", "O", "O", "O", "O", "O", "O", "O", "Y", "Y", "Y", "Y", "V", "V", "V", "V", "O", "O", "O", "O", "O", "O", "O", "O", "O", "O", "O", "O", "Ti", "Ti", "Ti", "Ti", "Ti", "Ti", "Ti", "Ti", "Ti", "Ti", "Ti", "Ti", "Ti", "Ti", "Ti", "Ti", "Ti", "Ti", "Ti", "Ti", "Ti", "Ti", "Ti", "Ti", "Ti", "Ti", "Ti", "Ti", "Ti", "Ti", "Ti", "Ti", "Ti", "Ti", "Ti", "Ti", "Ti", "Ti", "Ti", "Ti", "Ti", "Ti", "Ti", "Ti", "Ti", "Ti", "Ti", "Ti"], "positions_angstrom": [[4.305, 0.005, 5.5], [4.305, 7.109, 5.5], [3.535, 3.553, 5.5], [3.535, 10.658, 5.5], [1.607, 3.552, 6.821], [1.607, 10.657, 6.821], [6.233, 0.001, 6.82], [6.233, 7.105, 6.82], [3.151, 0.001, 6.69], [3.151, 7.105, 6.69], [2.008, 5.805, 6.63], [2.008, 12.909, 6.63], [4.69, 3.554, 6.689], [4.69, 10.659, 6.689], [2.007, 1.301, 6.636], [2.007, 8.405, 6.636], [5.834, 2.254, 6.631], [5.834, 9.358, 6.631], [5.833, 4.854, 6.63], [5.833, 11.959, 6.63], [4.208, 14.206, 8.069], [4.208, 7.101, 8.069], [3.634, 3.553, 8.068], [3.634, 10.658, 8.068], [0.472, 14.209, 9.008], [0.472, 7.104, 9.008], [1.096, 3.552, 9.008], [1.096, 10.657, 9.008], [4.704, 0.0, 10.316], [4.704, 7.105, 10.316], [3.136, 3.552, 10.316], [3.136, 10.657, 10.316], [0.0, 3.552, 10.316], [0.0, 10.657, 10.316], [1.568, 0.0, 10.316], [1.568, 7.105, 10.316], [5.182, 4.863, 10.316], [5.182, 11.968, 10.316], [2.658, 5.794, 10.316], [2.658, 12.898, 10.316], [5.182, 2.241, 10.316], [5.182, 9.346, 10.316], [2.658, 1.311, 10.316], [2.658, 8.416, 10.316], [1.056, 3.525, 11.656], [1.179, 10.707, 11.565], [0.44, -0.056, 11.664], [0.451, 7.17, 11.599], [3.694, 3.518, 12.475], [3.748, 10.526, 12.753], [3.962, 14.431, 13.043], [4.379, 7.143, 12.752], [1.873, 3.492, 13.732], [1.74, 11.04, 13.607], [6.005, 14.144, 13.785], [6.395, 6.888, 13.794], [3.082, 14.326, 14.593], [3.257, 6.532, 13.965], [4.957, 3.708, 13.668], [5.056, 10.227, 13.956], [1.786, 1.402, 15.092], [2.144, 7.71, 14.899], [6.128, 2.296, 13.855], [6.549, 9.239, 13.978], [1.945, 5.649, 13.248], [1.679, 13.044, 14.866], [6.247, 4.616, 14.978], [5.914, 11.8, 14.142], [4.239, -1.174, 15.403], [4.573, 6.844, 15.482], [3.973, 3.141, 15.178], [2.64, 10.357, 15.434], [4.343, 4.857, 16.031], [7.352, 4.78, 16.607], [5.728, 7.156, 16.999], [4.173, 9.677, 16.499], [8.981, 7.067, 16.659], [7.404, 9.214, 16.109], [5.692, 11.908, 16.218], [4.559, 14.419, 16.784], [9.06, 12.085, 16.446], [7.39, 14.297, 16.614], [6.088, 16.577, 15.916], [9.115, 16.576, 16.568], [5.637, 4.518, 18.659], [9.071, 4.439, 18.739], [7.457, 6.692, 18.904], [5.917, 9.305, 18.707], [4.183, 6.875, 18.998], [8.838, 9.137, 18.682], [7.522, 11.531, 18.748], [5.999, 13.808, 18.914], [4.222, 11.569, 18.745], [8.975, 13.996, 18.808], [7.305, 16.348, 18.637], [4.417, 16.292, 18.819], [4.312, 4.941, 21.115], [7.448, 4.941, 21.115], [5.88, 7.31, 21.115], [4.312, 9.678, 21.115], [9.016, 7.31, 21.115], [7.448, 9.678, 21.115], [5.88, 12.046, 21.115], [4.312, 14.414, 21.115], [9.016, 12.046, 21.115], [7.448, 14.414, 21.115], [5.88, 16.782, 21.115], [9.016, 16.782, 21.115], [5.88, 4.152, 23.428], [9.016, 4.152, 23.428], [7.448, 6.52, 23.428], [5.88, 8.888, 23.428], [4.312, 6.52, 23.428], [9.016, 8.888, 23.428], [7.448, 11.256, 23.428], [5.88, 13.625, 23.428], [4.312, 11.256, 23.428], [9.016, 13.625, 23.428], [7.448, 15.993, 23.428], [4.312, 15.993, 23.428]]}, "notes_on_the_results": {"warnings": ["The ceramic's top, from which the height is taken, is at its highest O, and 0.36 Å above the bare face's. Of the atoms in its outer 1 Å, 8 of 9 O have risen by 0.16 to 1.11 Å and 1 of 1 V has risen by 0.67 Å. The rest have kept their heights within 0.1 Å.", "The ceramic itself would cleave for less than the work of adhesion, at 1.58 J/m².", "By PET-MAD's energies of known phases, these two would react, by 0.47 eV an atom. This is their contact before any new phase has grown."]}, "run_times": ["search of a film's placings with PET-MAD (120 atoms): 304 s on 16 vCPUs (AMD EPYC).", "r²SCAN+rVV10 relaxation of a slab, 6 runs (48 to 120 atoms): 88 to 1,660 s each on 16 vCPUs (AMD EPYC, Intel Xeon).", "r²SCAN+rVV10 levels of a slab (120 atoms): 158 s on 16 vCPUs (Intel Xeon)."]}